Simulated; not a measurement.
{"formula": "Ti5In", "space_group": "Cmmm", "property": "a calculation that gave no result", "of": {"calculation": "magnetocrystalline anisotropy", "settings": {"functional": "r2SCAN", "self-consistent": false}}, "method": {"name": "magnetocrystalline anisotropy, for the crystal as relaxed in r²SCAN", "program": "dft"}, "notes": ["The remaining notes are on the crystal's structure and ground state.", "r²SCAN can give a metal moments that are too large, or that the real one lacks, and can choose the wrong order."], "structure": {"cell": {"a": 4.113, "b": 12.72, "c": 4.132}, "sites": [["Ti", "2a", 0, 0, 0], ["Ti", "4i", 0, 0.3266, 0], ["Ti", "4j", 0, 0.1729, 0.5], ["In", "2c", 0.5, 0, 0.5]], "relaxed_in": "r²SCAN", "starting_structure": "a calculated one from the Alexandria database"}, "ground_state": {"method": "r²SCAN", "program": "dft", "energy_above_hull_meV_per_atom": 5, "magnetic_order": "antiferromagnetic"}, "notes_on_the_results": {"notes": ["The anisotropy is not settled, since the spins' response to spin–orbit coupling could not be solved."]}, "run_times": {"this_calculation": ["r²SCAN single point with force-theorem magnetic anisotropy, stopped by an error (12 atoms, 189 k-points, spin-polarised): 54 s on 16 vCPUs (Intel Xeon)."]}}